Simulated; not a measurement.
{"series": "RhF6* + Al* → RhF5* + AlF* on Rh(111)", "what_changes": "the layer that covers the face", "about": "These values are gathered from the members' own records, and the series may have further members that aren't given here. A pair of members is compared in the methods that have both. The methods disagree on it if two put it in opposite orders, each by more than any stated margin, and it's otherwise too close to tell if one is within that margin. Signs are counted likewise. A percentage is null where the mean size is within the margin. Agreement between methods doesn't show that they're right.", "quantities": [{"quantity": "the top above the reactants, in eV", "methods_and_checks": ["Plane-wave PAW DFT. rev-vdW-DF2 made the structures and vibrations, from starts that learned potentials proposed, and r²SCAN+rVV10, optB88-vdW and RPBE are single points on those structures. optB88-vdW is close kin to rev-vdW-DF2, so their agreement shows little. RPBE has no dispersion, so it binds large fragments too weakly, to the slab and to each other. A star marks what is adsorbed. Energies are electronic, with no zero-point energy unless they say so. PET-MAD ran with D3 dispersion. A covered cell keeps its whole layer, and no barrier to getting through that is counted. Against 15 barriers of small molecules on Ru, Rh, Ir and NiAl, derived from measurements (three are those of functionals that match molecular beams, one of them RPBE), the mean absolute error was 0.41 eV (46% of the mean size) in rev-vdW-DF2, 0.50 (55%) in r²SCAN+rVV10, 0.35 (39%) in optB88-vdW and 0.16 (18%) in RPBE. On average rev-vdW-DF2 put the 7 from the gas 0.56 eV (77%) too low, the 5 splittings on the surface 0.29 eV (31%) too low and the 3 recombinations 0.28 eV (22%) too high. In rev-vdW-DF2, 29 differences between them of over 0.2 eV (0.87 on average) were 58% off, and 86% had the right sign. So rev-vdW-DF2 missed our pass mark (0.2 eV and 25%, with differences under 50% off and 85% right in sign). RPBE met it. Trends between faces are barely tested. No measured case had a halogen, a precursor or a large ligand, or was on Mo or a silicide. That check is of clean faces. Among spectators only two values were checked, water's binding among O on Ru and CO's barrier to burning among O on Rh (with 0.44 of a layer, against the measured 0.5), and the mean absolute error was 0.18 eV (20% of the mean size) in rev-vdW-DF2, 0.33 (37%) in r²SCAN+rVV10, 0.18 (21%) in optB88-vdW and 0.27 (30%) in RPBE. These are too few for a pass."], "members": [{"member": "none", "rev-vdW-DF2": 0.16, "r²SCAN+rVV10": 0.08, "optB88-vdW": 0.13, "RPBE": 0.41}, {"member": "Al*, 12 in the cell, or 11.9 a nm²", "note": "The saddle's mode hardly changes the reacting Rh–F or F–Al distance, so it's mainly another motion, such as a turn, a slide or an approach to the slab. Its own record lists doubts. ", "rev-vdW-DF2": 0.33, "r²SCAN+rVV10": 0.54, "optB88-vdW": 0.33, "RPBE": 0.31}], "agreement": {"margin": 0.05, "all methods but RPBE": {"on_each_member's_sign": {"agree": 2, "disagree": 0}, "on_each_pair's_order": {"agree": 1, "disagree": 0}}, "all methods": {"on_each_member's_sign": {"agree": 2, "disagree": 0}, "on_each_pair's_order": {"agree": 0, "disagree": 1}}, "r²SCAN+rVV10 against rev-vdW-DF2": {"on_each_member's_sign": {"agree": 2, "disagree": 0}, "on_each_pair's_order": {"agree": 1, "disagree": 0}, "mean_difference": 0.065, "mean_absolute_difference_as_percent_of_the_mean_size": 59.2, "mean_absolute_difference_in_changes_between_members_as_percent_of_their_mean_size": 170.6}, "optB88-vdW against rev-vdW-DF2": {"on_each_member's_sign": {"agree": 2, "disagree": 0}, "on_each_pair's_order": {"agree": 1, "disagree": 0}, "mean_difference": -0.015, "mean_absolute_difference_as_percent_of_the_mean_size": 6.1, "mean_absolute_difference_in_changes_between_members_as_percent_of_their_mean_size": 17.6}, "RPBE against rev-vdW-DF2": {"on_each_member's_sign": {"agree": 2, "disagree": 0}, "on_each_pair's_order": {"agree": 0, "disagree": 1}, "mean_difference": 0.115, "mean_absolute_difference_as_percent_of_the_mean_size": 55.1, "mean_absolute_difference_in_changes_between_members_as_percent_of_their_mean_size": 158.8}}}]}